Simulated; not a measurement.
{"formula": "Zn5Ga6", "space_group": "C2/m", "property": "orbital make-up of the electronic states", "method": {"name": "r²SCAN, with Löwdin's projections of the states", "program": "our DFT code", "known_error": "In our tests on 61 crystals, our DFT code and VASP agreed within 0.05 eV on a centre and 1 point on a share nine times in ten, but another choice of orbitals often changes a share by 10 to 60% of itself, and typically moves a centre by 0.1 eV, or by 0.3 for an early metal's d and 0.7 for a metal's p."}, "notes": ["Our DFT code projects the states on free atoms' orbitals, made orthogonal by Löwdin's method, and our own script averages over energy, so counts and shares are approximate.", "A shell's centre is the mean energy of the middle 80% of its filled states, over all its element's atoms, and its marks are the means around their 10% and 90% points. Its count includes its share of the bonds, so a formally empty shell has one too.", "In our tests against measurement (in arXiv:1505.05245 and arXiv:2007.11150), r²SCAN put the d states of Zn and Cd 1.6 to 3.2 eV too high.", "Energies are from the Fermi level, and states are counted down to −17 eV. A shell may have gaps between its marks, so its centre is a mean and needn't be a level. Weight in a distant band can pull a mark far out, and the centre too.", "Densities of states are of both spins, and are converged to about 5%, except beside narrow peaks and in dips. Those at the Fermi level are averaged over about 0.1 eV, so beside a steep edge they take in its tail.", "The rest of the states lies in shells that aren't named, such as most elements' outer s, or in no orbital, as between the atoms. Most metals' empty p shells aren't projected on, so their neighbours' counts and shares take in part of that weight."], "caution": "The crystal's structure or ground state is in some doubt; see the notes after the results.", "values": {"filled_shells": {"Zn 3d": {"electrons_per_atom": 10.0, "centre_eV": -7.71, "lower_mark_eV": -8.2, "upper_mark_eV": -7.3}, "Ga 4s": {"electrons_per_atom": 1.4, "centre_eV": -6.04, "lower_mark_eV": -10.1, "upper_mark_eV": -1.5}, "Ga 4p": {"electrons_per_atom": 2.5, "centre_eV": -3.72, "lower_mark_eV": -8.5, "upper_mark_eV": -0.7}}, "states_at_the_fermi_level_per_eV_per_atom": 0.24, "mean_states_per_eV_per_atom_in_ranges_from_the_fermi_level": {"−1.5 to 0 eV": 0.33, "−0.3 to 0 eV": 0.24, "0 to 0.3 eV": 0.26, "0 to 1.5 eV": 0.3}, "shares_at_the_fermi_level_percent": {"Ga 4p": 63, "Ga 4s": 16, "Zn 3d": 2, "the rest": 19}, "states_at_the_fermi_level_per_eV_per_atom_of_its_element": {"Zn 3d": 0.009, "Ga 4s": 0.071, "Ga 4p": 0.28}}, "structure": {"cell": {"a": 5.915, "b": 11.151, "c": 5.807, "beta": 91.84}, "sites": [["Zn", "2a", 0, 0, 0], ["Zn", "4g", 0, 0.2324, 0], ["Zn", "4h", 0, 0.2145, 0.5], ["Ga", "4i", 0.2806, 0, 0.6681], ["Ga", "8j", 0.1942, 0.385, 0.7497]], "relaxed_in": "r²SCAN", "starting_structure": "a calculated one from the Alexandria database"}, "ground_state": {"method": "r²SCAN", "program": "our DFT code", "energy_above_hull_meV_per_atom": 87, "magnetic_order": "none"}, "notes_on_the_results": {"notes": ["Within 1.5 eV of the Fermi level the density of states, per eV and atom and averaged over about 0.1 eV, is highest (0.39) at −0.85 eV. Within 1.5 eV of the Fermi level it is lowest (0.23) at −0.10 eV.", "The remaining notes are on the crystal's structure and ground state.", "The crystal's relaxation moved far from the starting structure."]}, "run_times": {"this_property": ["Our DFT code, r²SCAN single point with density of states (11 atoms, 294 k-points, 2,028-point k-mesh for the density of states): 39 s on 16 vCPUs (AMD EPYC)."]}}